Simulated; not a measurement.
{"film": "TiSi2", "face": "C54-TiSi₂(131)", "precursor": "TiBr4", "co_reactants": ["SiH2Cl2"], "about": "A calculated cycle of thermal atomic layer deposition (ALD), in growth on one face of the film itself, so it says nothing of nucleation on another material. Its values are calculated, and use a measurement only where they say so. The precursor and the process may never have been tried, and volatility wasn't calculated. * marks an adsorbed species, (g) a gas and (s) a solid. Formulas show which atoms are joined, and no multiple bonds.", "caveat": "In rev-vdW-DF2's tests of this slab with Cl, CO and an adatom, a finer k-mesh than the energies' moved an energy of adsorption by up to 0.01 eV (0.8%), a wider cell (where the site was the same) by 0.008 eV (0.5%), and more held layers by 0.01 eV (0.7%), where the percentages are of those energies' mean size. By rev-vdW-DF2's static energies this ending would take up more Si even at the film's Si-poor limit, so a lone fragment here binds to a face that would probably be partly covered. The film is taken to be this form of the crystal, though it may grow in another, or be amorphous.", "series": ["Thermal ALD on C54-TiSi₂(131) with SiH2Cl2, in which the metal's precursor changes", "Thermal ALD on C54-TiSi₂(131) from TiBr4, in which the co-reactant changes", "Thermal ALD from TiBr4 and SiH2Cl2, in which the film or its face changes"], "conditions": "TiBr4 at 10 Pa for 2 s, then SiH2Cl2 at 100 Pa for 10 s, each followed by 5 s in vacuum.", "method": {"slab": "The slab was cut from the crystal at rev-vdW-DF2's lattice (a = 4.805, b = 8.267, c = 8.541 Å), and is 7.5 Å thick, with its lowest 50% of atoms held and Si and Ti outermost. In rev-vdW-DF2 its surface energy is 10% above that of the lowest face that was tried, (111), at chemical potentials midway between those of the film's equilibria with its two neighbouring solids.", "dft": "Plane-wave PAW DFT in our DFT code. Each adsorbed fragment and each step was calculated alone on a slab about 11 to 14 Å wide. Learned potentials proposed poses and paths, and rev-vdW-DF2 gave the structures and the adsorbates' harmonic vibrations. r²SCAN+rVV10, optB88-vdW and RPBE are single points on those. optB88-vdW is close kin to rev-vdW-DF2, so their agreement shows little. RPBE has no dispersion, and can leave a molecule unbound on those structures, which acts as a false barrier to its landing, so its kinetics means little for bulky precursors.", "network": "The steps were listed by rule: the loss of each ligand, the scissions of small fragments, chosen transfers of H and of ligands, and the ways to volatile products. A step outside that list may be faster. A metal complex or silane that any of our cycles doses is taken only in the pose in which it lands, even where a step makes it on the face. Some have a form that is lower by 0.2 to about 2 eV, so such a step can be far too slow.", "rates": "Harmonic transition-state theory, on the adsorbates' own modes less a saddle's lowest, with those under 50 cm⁻¹ raised to that, and ideal gases with their full entropy. There's no tunnelling, and equivalent paths count once. Diffusion and a molecule's landing in its adsorbed state are assumed to have no barrier. An atom joins or leaves a solid, with no barrier, as a bare adatom. On a flat face a lone one usually lies well above the solid, so the last ligand may leave more easily at a real step or island. A metal atom can also do so with one of the face's O, as at a kink, and in a further run with one halogen. Either can give etching, which may or may not be real. Where DFT's layers of a compound film's own elements, or of Al or Zn, gather into islands, atoms also pass straight between those and the solids, which can speed etching as well as growth, though a step's values are a lone adatom's. Other atoms first have to leave theirs.", "simulation": "Our own mean-field rate equations, with 15 sites a nm² and nothing fitted to measurements, ran from the clean face for up to 100 cycles. Residues can go on building up for thousands, so even a growth that isn't marked as still changing may later fall, or stop. By-products never return, one with a metal, Si or B but no C or H leaves no faster than its vapour pressure in that functional allows (where it isn't also a reactant, and the calculated solids and 100 Pa of O2 can make it up; RPBE's is often many powers of ten above the others', and can give false etching), and the face keeps its structure. In a cycle, residues stay on top and block the face, and a solid that their chemical potentials favour is only noted. The precursor was also run by itself, on the steps that all its cycles on this face share, and once more with its metal's carbides, nitrides, oxides and phosphides free to grow and one atomic layer of the film within reach. Any carbon of its own can also become graphite, with no barrier, in a third such run, and in no other. In those three its own O, and its N except on a nitride, are crowded as its other fragments are. No other solid has a surface of its own, so the model can miss the growth of an oxide that ends a real window. The cycles ended sooner only where they repeated exactly, or were very slow to integrate. Any others are marked as still changing if their deposit varied by over 5% plus 0.005 atoms a nm² in the last 30, unless they swing. A swing's mean can depend on the time steps. The metal and each calculated compound of the film's two elements can grow, with no barrier to nucleation or to mixing, though a bare metal atom reaches a compound only through its pure solid, and one atomic layer of the earlier film can react in each cycle, or in the whole of a reactant's run by itself. Many windows rest on that depth. Si or B that nothing takes up stays adsorbed, so its dose limits itself by assumption. Bare foreign adatoms that are under 1e-20 a site name no solid, unless the face also holds islands of them, or bare carbon chains.", "crowding": "A fragment's binding weakens as in DFT's layers of it, or of one with the same two or more atoms other than H, and steeply beyond the densest, which a small cell can make too sharp for a large ligand. Any other, and NH3, is raised by the layer's spreading pressure times its van der Waals footprint, and if it's volatile by at most its binding. Any attraction in DFT's layers is left out, unless single atoms gather into islands. A gas with a calculated vapour pressure counts as volatile above 1e-4 Pa, a sharp switch that can itself start or stop the growth. Only this cycle's own layers lend their curves, so another cycle on this face may crowd the same fragment differently. A molecule that may lie on top of the layer takes almost no room, so one that evaporates slowly can pile up past a layer. A metal complex's saddle is raised as its reactants are, and any other by the mean of its two sides. There are no hydrogen bonds between unlike species, so NH3 and H2O are hindered too much. In 5678 of our rev-vdW-DF2 calculations of a fragment or a saddle in a layer of another, made after this rule was chosen, the mean rise was 0.52 eV, and 0.80 eV by this rule, whose mean error was 0.50 eV (77% of the rises' mean size). 40% of those layers were of O, CO, Cl or F, and 75% on pure metals. A full layer can jam, since a step's products need their whole size in it, which can give a false lack of growth. Growth can be very sensitive to those sizes: making one residue 7% smaller cut one cycle's a hundredfold, and giving fragments that differ only in H their own sizes, in place of one, moved some onsets by over 200 K, in several functionals alike. The model also assumes that H crowds only H, that bare metal atoms crowd only each other, that a co-reactant's own O, N, halogen, Si, B, Al or Zn species crowd only each other (but for O beside a halide or oxide precursor), and that all the rest crowd each other. In DFT's layers those groups do crowd each other. The assumption stands in for a real layer's defects and for reactions on top of it, so the groups' amounts can add up to more than a real face holds. One further run has a single group."}, "checks_against_measurements": ["This model missed our pass mark against published processes (70% of each outcome right, and temperatures within 50 K, better than guessing their median and 75% in order). So did an earlier version, whose cases guided its changes. It ran at its own doses, on flat faces, and is fitted to no case, but wasn't built blind to any. Growth counted, self-limited or not, at any temperature that the paper tried, unless one foreign solid stayed favoured. The figures are rev-vdW-DF2's. Its new cases are too few for a pass. Of 6 processes that grew the metal, it grew it in 3, but all of those are just old cases with one more dose. In 6 that grew an oxide or a nitride, it grew no metal, but nothing else either. For 7 precursors, its temperatures of decomposition were a mean 219 K from the published ones (42% of the absolute temperature; +162 K with its sign), or 120 K (23%; +40 K) if their carbon can become graphite, against 85 K for guessing their median. Many of the published ones are only upper bounds, and one is disputed. On the old cases, which are no test of the changes, it grew the metal in 19 of the 24 that did (RPBE in 4, and rev-vdW-DF2 in 2 if every adsorbate crowds every other), and wrongly in 3 of the 11 that didn't. It was off by 78 K (16%; +58 K) in 18 lowest reported temperatures of growth, against 47 K for guessing, and by 267 K (50%; +255 K) in 8 of decomposition, or 126 K (24%; +37 K) with graphite, against 86 K. Temperatures outside 50 to 650 °C count as those ends, and without graphite 9 of the 15 precursors didn't decompose below 650 °C. Most of the processes that grew the metal burn the ligands of Ru, Rh or Ir, and none confirms the model's growth from a chloride, or of a silicide or an aluminide.", "The model also missed our pass mark on published processes for Co, Cu, Ni, Pt, W and four nitrides, with no silicide or aluminide among them. They were listed beforehand, but the model was then changed after runs on closely related cycles, and a few weren't calculated. In rev-vdW-DF2 it grew the metal in 13 of 15 that did (7 if every adsorbate crowds every other, and 4 in RPBE), though two of those were only a Cu precursor's own decomposition. The count stayed at 13 until more of nitrogen's steps were added, which made it 14, but that came after these results had been seen, so the gain is no test. It grew the metal in just 2 of 12 more that had been set aside as poorer tests. It grew a conducting nitride in 2 of 10 that did, and only from 450 °C. Of 28 that gave an oxide, another nitride or nothing, it wrongly grew the conductor in 11 (4 with that crowding), and nothing in 14. With O₂ or O₃ as the only co-reactant, all 12 processes of Co, Cu, Ni and W really gave oxides, but it gave the metal in 7. It was off by a mean 122 K (23% of the absolute temperature; +89 K with its sign) in 11 lowest reported temperatures of growth, most of all on the nitrides, against 79 K for guessing their median. In 11 temperatures of decomposition, many only bounds and none on Cu or Ni, it was off by 264 K (51%; +264 K), or 135 K (26%; +84 K) with graphite, against 66 K. Those figures count as 650 °C the 2 that didn't grow below that, and the 7 that didn't decompose (1 with graphite).", "Against the tabulated enthalpies of 26 whole reactions of 12 precursors (halides, carbonyls and RuO₄), for each molecule of precursor, the mean absolute error was 1.57 eV (47% of the mean size) in rev-vdW-DF2, 1.59 (47%) in r²SCAN+rVV10, 1.94 (57%) in optB88-vdW and 1.76 (52%) in RPBE. Every one was too far uphill in every method, so the methods' spread doesn't show this error. VASP repeated three of them in all but RPBE, and was a further 0.05 to 0.36 eV uphill (2% to 13% of the error). In rev-vdW-DF2, 93 differences between them of over 0.3 eV (5.1 on average) were 15% off, and 95% had the right sign. So rev-vdW-DF2 missed our pass mark (0.5 eV and 15%). For 3 that burn two precursors' ligands, the mean absolute error was 5.53 eV (8.9% of the mean size) in rev-vdW-DF2, 4.46 (7.1%) in r²SCAN+rVV10, 5.67 (9.1%) in optB88-vdW and 4.88 (7.8%) in RPBE. So rev-vdW-DF2 missed our pass mark (the same).", "Against 15 barriers of small molecules on Ru, Rh, Ir and NiAl, derived from measurements (three are those of functionals that match molecular beams, one of them RPBE), the mean absolute error was 0.41 eV (46% of the mean size) in rev-vdW-DF2, 0.50 (55%) in r²SCAN+rVV10, 0.35 (39%) in optB88-vdW and 0.16 (18%) in RPBE. On average rev-vdW-DF2 put the 7 from the gas 0.56 eV (77%) too low, the 5 splittings on the surface 0.29 eV (31%) too low and the 3 recombinations 0.28 eV (22%) too high. In rev-vdW-DF2, 29 differences between them of over 0.2 eV (0.87 on average) were 58% off, and 86% had the right sign. So rev-vdW-DF2 missed our pass mark (0.2 eV and 25%, with differences under 50% off and 85% right in sign). RPBE met it. Trends between faces are barely tested. No measured case had a halogen, a precursor or a large ligand, or was on Mo or a silicide.", "Against 9 binding energies of H, O and small molecules on Ru, Rh and Ir, derived from measurements, the mean absolute error was 0.33 eV (29% of the mean size) in rev-vdW-DF2, 0.49 (43%) in r²SCAN+rVV10, 0.33 (29%) in optB88-vdW and 0.29 (25%) in RPBE. In rev-vdW-DF2, all of them were too strong. RPBE's error is mostly that of NH₃ and two alkanes, which it binds too weakly or not at all. In rev-vdW-DF2, 7 differences between them of over 0.2 eV (0.61 on average) were 25% off, and 100% had the right sign. So rev-vdW-DF2 missed our pass mark (0.2 eV and 25%, with differences under 50% off and 85% right in sign). Trends between faces are barely tested. No measured case had a halogen, a precursor or a large ligand, or was on Mo or a compound."], "this_network": {"fragments": 48, "steps": {"with a saddle": 53, "with no saddle on their lowest proposed path": 7, "with an estimated top": 2, "dropped, since a fragment of theirs falls apart by itself": 5, "left out for want of a value": 1}, "layers": 8, "left_out": ["SiCl* + H* → HCl* + Si*"]}, "how_steps_are_given": "Each functional's list is the reaction energy and the barrier (electronic, in eV), and log10 of the rate constant per second at 200, 300 and 400 °C. All are for the bare face, and count from reactants that lie apart, so crowding changes them. A rate is the constant times each reactant's coverage, and a landing's is for one site at its dose's pressure. The bonds and the prefactor are rev-vdW-DF2's, and the prefactor goes with the electronic barrier at 300 °C. The lists of fastest steps rank only scissions, chosen transfers and desorption, and not additions or most other reverse steps, which may be faster.", "cycle": {"simulation": "rev-vdW-DF2's at 400 °C", "outcome": "self-limited growth", "its last cycle's balance for each Ti atom, to two figures, without traces but with side reactions, which an endless supply of gas can make huge": "6.1 TiBr4(g) + 160 SiH2Cl2(g) → TiSi2(s) + 5.1 TiBr3(g) + 4.4 SiBr2(g) + 150 SiCl2(g) + 150 H2(g) + 0.27 HBr(g) + 13 HCl(g)", "doubt": "For its gases to leave at 400 °C, the model's crowding has to weaken their binding: TiBr3's by at least 1.9 eV. On a real face they may stay, or react in another way.", "route": "One closed route along that cycle's net flows, for one unit of TiSi2. Others run beside it, so its net reaction needn't be the balance.", "net": {"reaction": "TiBr4(g) + 4 SiH2Cl2(g) → TiSi2(s) + 2 SiBr2(g) + 8 HCl(g)", "electronic energy, and free energy at 200, 300 and 400 °C with each gas at 1 bar, in eV": {"rev-vdW-DF2": [8.73, 5.39, 4.75, 4.1], "r²SCAN+rVV10": [9.9, 6.57, 5.92, 5.27], "optB88-vdW": [9.51, 6.18, 5.53, 4.88], "RPBE": [8.62, 5.29, 4.64, 3.99]}, "agreement": "The functionals agree on the sign at 300 °C, where they differ by up to 1.28 eV, or 25% of its mean size.", "by_other_methods": {"about": "Enthalpy at 298 K, partly from measurement. The gases and the solid's free atoms are in each method, in Gaussians, with rev-vdW-DF2's vibrations. The atoms condense by their elements' measured enthalpies of sublimation (CRC Handbook, 2000), and a compound forms from its elements in rev-vdW-DF2. It has no spin–orbit coupling, whose lowering of a heavy atom would put deposition further downhill. No rate or simulation uses it. Against the tabulated enthalpies of 12 reductions of gaseous halides and oxides by H₂, the mean absolute error was 0.46 eV (20% of the mean size) in ωB97M-V, 0.55 (23%) in ωB97M(2) and 0.35 (15%) in CCSD(T). So ωB97M-V missed our pass mark (0.5 eV and 15%). On the 26 reactions by which the slabs' methods were checked, the mean absolute error was 0.72 eV (21% of the mean size) in ωB97M-V, 0.85 (25%) in ωB97M(2) and 0.32 (9.4%) in CCSD(T). On the 3 that burn ligands, the mean absolute error was 1.68 eV (2.7% of the mean size) in ωB97M-V, 1.68 (2.7%) in ωB97M(2) and 0.32 (2.1%) in CCSD(T) (on the 1 that gave a value). No scored case had Rh or Ir.", "enthalpy_at_25_°C_eV": {"CCSD(T)": 8.37, "ωB97M-V": 7.84, "ωB97M(2)": 8.49}}}, "doses": [{"dose": "TiBr4", "sum": "TiBr4(g) + 3 Br* + 2 Si* → TiBr3* + 2 SiBr2(g)", "steps": [{"step": "TiBr4(g) → TiBr4*", "rev-vdW-DF2": [-3.56, 0.0, 3.6, 3.6, 3.5], "r²SCAN+rVV10": [-3.77, 0.0, 3.6, 3.6, 3.5], "optB88-vdW": [-3.51, 0.0, 3.6, 3.6, 3.5], "RPBE": [-1.71, 0.0, 3.6, 3.6, 3.5]}, {"step": "TiBr4* → TiBr3* + Br*, with no saddle by assumption", "note": "Many starts of TiBr4* fell apart as they relaxed on the learned potential PET-MAD, so the simulation lets it split and rejoin with no saddle, beside any path that has one. DFT didn't test that.", "reaction_energy_eV": {"rev-vdW-DF2": -0.84, "r²SCAN+rVV10": -0.89, "optB88-vdW": -0.96, "RPBE": -1.28}}, {"step": "Br* + Si* → SiBr*", "times": "2", "rev-vdW-DF2": [1.38, 1.52, -3.2, -0.4, 1.6], "r²SCAN+rVV10": [1.57, 1.75, -5.7, -2.4, -0.1], "optB88-vdW": [1.38, 1.51, -3.1, -0.3, 1.7], "RPBE": [1.48, 1.62, -4.3, -1.3, 0.8], "bonds_at_the_saddle": "Si–Br 3.20 Å", "log10_prefactor": 13.0}, {"step": "SiBr* + Br* → SiBr2(g)", "times": "2", "note": "No minimum was found for SiBr2*, whose pieces stand for it.", "rev-vdW-DF2": [3.42, 3.42, -18.8, -12.7, -8.4], "r²SCAN+rVV10": [3.62, 3.62, -21.0, -14.4, -9.9], "optB88-vdW": [3.43, 3.43, -19.0, -12.8, -8.5], "RPBE": [2.43, 2.43, -8.3, -4.0, -1.0], "log10_prefactor": 17.4}]}, {"dose": "SiH2Cl2", "sum": "TiBr3* + 4 SiH2Cl2(g) → TiSi2(s) + 8 HCl(g) + 3 Br* + 2 Si*", "steps": [{"step": "TiBr3* → TiBr2* + Br*", "rev-vdW-DF2": [-0.2, 0.49, 7.2, 8.1, 8.8], "r²SCAN+rVV10": [-0.15, 0.56, 6.5, 7.5, 8.2], "optB88-vdW": [-0.21, 0.54, 6.6, 7.7, 8.4], "RPBE": [-0.21, 0.62, 5.8, 6.9, 7.7], "bonds_at_the_saddle": "Ti–Br 3.47 Å", "log10_prefactor": 12.4}, {"step": "SiH2Cl2(g) → SiH2Cl2*", "times": "4", "rev-vdW-DF2": [-1.65, 0.0, 4.9, 4.9, 4.8], "r²SCAN+rVV10": [-1.66, 0.0, 4.9, 4.9, 4.8], "optB88-vdW": [-1.58, 0.0, 4.9, 4.9, 4.8], "RPBE": [-0.65, 0.0, 4.9, 4.9, 4.8]}, {"step": "SiH2Cl2* → SiHCl2* + H*", "times": "4", "rev-vdW-DF2": [-0.55, 0.0, 12.5, 12.4, 12.4], "r²SCAN+rVV10": [-0.48, 0.0, 12.5, 12.5, 12.5], "optB88-vdW": [-0.56, 0.0, 12.4, 12.4, 12.4], "RPBE": [-0.4, 0.0, 12.5, 12.5, 12.4], "bonds_at_the_saddle": "Si–H 1.81 Å", "log10_prefactor": 12.4}, {"step": "SiHCl2* → SiHCl* + Cl*", "times": "4", "note": "Its lowest proposed path had no saddle. Any further barrier is the height of a pose on that path over the lowest one.", "rev-vdW-DF2": [-0.87, 0.0, 12.9, 12.7, 12.6], "r²SCAN+rVV10": [-1.06, 0.0, 13.0, 13.1, 13.1], "optB88-vdW": [-0.85, 0.0, 12.4, 12.4, 12.3], "RPBE": [-0.94, 0.0, 13.0, 13.1, 13.1], "log10_prefactor": 12.7}, {"step": "TiBr2* → TiBr* + Br*", "rev-vdW-DF2": [0.76, 0.95, 2.6, 4.3, 5.6], "r²SCAN+rVV10": [0.83, 1.04, 1.6, 3.5, 4.9], "optB88-vdW": [0.75, 0.96, 2.4, 4.2, 5.5], "RPBE": [0.72, 0.97, 2.3, 4.1, 5.4], "bonds_at_the_saddle": "Ti–Br 3.75 Å", "log10_prefactor": 12.7}, {"step": "SiHCl* → SiCl* + H*", "times": "4", "note": "In DFT further bonds parted beyond its top.", "rev-vdW-DF2": [0.33, 0.37, 9.5, 10.2, 10.6], "r²SCAN+rVV10": [0.37, 0.49, 8.3, 9.2, 9.8], "optB88-vdW": [0.33, 0.38, 9.4, 10.1, 10.5], "RPBE": [0.2, 0.4, 9.2, 9.9, 10.4], "bonds_at_the_saddle": "Si–H 2.22 Å", "log10_prefactor": 13.4}, {"step": "SiCl* → Cl* + Si*", "times": "4", "rev-vdW-DF2": [-1.02, 0.01, 12.1, 12.1, 12.1], "r²SCAN+rVV10": [-0.97, 0.02, 12.0, 12.0, 12.0], "optB88-vdW": [-1.07, 0.01, 12.1, 12.1, 12.1], "RPBE": [-0.91, 0.02, 12.0, 12.0, 12.1], "bonds_at_the_saddle": "Si–Cl 2.11 Å", "log10_prefactor": 12.2}, {"step": "TiBr* → Ti* + Br*", "rev-vdW-DF2": [0.63, 0.75, 4.3, 5.7, 6.7], "r²SCAN+rVV10": [0.69, 0.79, 3.9, 5.3, 6.4], "optB88-vdW": [0.61, 0.74, 4.4, 5.8, 6.7], "RPBE": [0.63, 0.76, 4.2, 5.6, 6.6], "bonds_at_the_saddle": "Ti–Br 3.44 Å", "log10_prefactor": 12.3}, {"step": "Cl* + H* → HCl(g)", "times": "8", "note": "No minimum was found for HCl*, whose pieces stand for it.", "rev-vdW-DF2": [2.25, 2.25, -8.7, -4.5, -1.7], "r²SCAN+rVV10": [2.33, 2.33, -9.5, -5.2, -2.3], "optB88-vdW": [2.33, 2.33, -9.5, -5.2, -2.2], "RPBE": [1.76, 1.76, -3.4, -0.2, 2.0], "log10_prefactor": 15.3}, {"step": "Ti* → Ti(s)", "reaction_energy_eV": {"rev-vdW-DF2": -0.28, "r²SCAN+rVV10": -0.21, "optB88-vdW": -0.27, "RPBE": -0.27}}, {"step": "1/2 Ti(s) + Si* → 1/2 TiSi2(s)", "times": "2", "reaction_energy_eV": {"rev-vdW-DF2": -0.21, "r²SCAN+rVV10": -0.22, "optB88-vdW": -0.13, "RPBE": -0.18}}]}]}, "competing_reactions": {"fastest_steps_of_each_reactant_and_ligand": {"TiBr4*": [{"step": "TiBr4* → TiBr3* + Br*, with no saddle by assumption", "values": "as above"}, {"step": "TiBr4* → TiBr3* + Br*", "rev-vdW-DF2": [-0.84, 0.26, 9.7, 10.2, 10.6], "r²SCAN+rVV10": [-0.89, 0.33, 9.0, 9.7, 10.1], "optB88-vdW": [-0.96, 0.21, 10.3, 10.7, 11.0], "RPBE": [-1.28, 0.08, 11.6, 11.8, 11.9], "bonds_at_the_saddle": "Ti–Br 3.66 Å", "log10_prefactor": 12.5}, {"step": "TiBr4* + Si* → TiBr3* + SiBr*", "rev-vdW-DF2": [0.54, 1.06, 1.6, 3.5, 4.9], "r²SCAN+rVV10": [0.68, 1.11, 1.1, 3.2, 4.6], "optB88-vdW": [0.42, 1.05, 1.6, 3.6, 5.0], "RPBE": [0.21, 1.08, 1.4, 3.4, 4.8], "bonds_at_the_saddle": "Ti–Br 4.17 Å, Br–Si 2.84 Å", "log10_prefactor": 12.9}, {"step": "TiBr4* → TiBr4(g)", "rev-vdW-DF2": [3.56, 3.56, -19.7, -13.3, -8.8], "r²SCAN+rVV10": [3.77, 3.77, -22.0, -15.2, -10.4], "optB88-vdW": [3.51, 3.51, -19.2, -12.8, -8.4], "RPBE": [1.71, 1.71, 0.0, 3.0, 5.0], "log10_prefactor": 18.0}], "SiH2Cl2*": [{"step": "SiH2Cl2* → SiHCl2* + H*", "values": "as above"}, {"step": "SiH2Cl2* → SiH2Cl* + Cl*", "rev-vdW-DF2": [-1.15, 0.36, 8.8, 9.5, 10.0], "r²SCAN+rVV10": [-1.28, 0.44, 7.9, 8.8, 9.4], "optB88-vdW": [-1.16, 0.31, 9.3, 9.9, 10.3], "RPBE": [-1.25, 0.31, 9.3, 9.9, 10.3], "bonds_at_the_saddle": "Si–Cl 3.73 Å", "log10_prefactor": 12.6}, {"step": "SiH2Cl2* → SiH2Cl2(g)", "rev-vdW-DF2": [1.65, 1.65, -0.8, 2.1, 4.2], "r²SCAN+rVV10": [1.66, 1.66, -1.0, 2.0, 4.1], "optB88-vdW": [1.58, 1.58, -0.2, 2.7, 4.7], "RPBE": [0.65, 0.65, 9.7, 10.9, 11.6], "log10_prefactor": 16.6}]}, "the_precursor_alone": {"about": "One dose and purge of the precursor on the clean face at 400 °C, in rev-vdW-DF2's simulation.", "gases_given_off_less_taken_up_per_nm2": {"TiBr4(g)": -2.5, "TiBr3(g)": 0.72, "SiBr2(g)": 0.039, "SiBr4(g)": 0.008}, "left_on_each_nm2": {"Si*": 4.4, "TiBr3*": 1.8, "TiBr2*": 0.97, "Br*": 0.38}, "doubt": "For its gases to leave at 400 °C, the model's crowding has to weaken their binding: TiBr3's by at least 1.9 eV. On a real face they may stay, or react in another way.", "one_of_its_routes": "TiBr4(g) → TiBr3* + Br*", "steps": [{"step": "TiBr4(g) → TiBr4*", "values": "as above"}, {"step": "TiBr4* → TiBr3* + Br*, with no saddle by assumption", "values": "as above"}]}, "by_thermodynamics": {"about": "Each reactant's most favourable overall reaction by itself or with the film, whatever its rate, among the calculated solids and this network's gases, by rev-vdW-DF2's free energy at 300 °C.", "TiBr4": "none", "SiH2Cl2": {"reaction": "1/2 TiSi2(s) + SiH2Cl2(g) → 2 Si(s) + 1/2 TiCl4(g) + H2(g)", "electronic energy, and free energy at 200, 300 and 400 °C with each gas at 1 bar, in eV": {"rev-vdW-DF2": [-0.24, -0.46, -0.5, -0.54], "r²SCAN+rVV10": [-0.2, -0.42, -0.46, -0.5], "optB88-vdW": [-0.43, -0.65, -0.69, -0.73], "RPBE": [-0.13, -0.35, -0.39, -0.43]}, "agreement": "The functionals agree on the sign at 300 °C, where they differ by up to 0.30 eV, or 59% of its mean size."}}, "decomposition_in_the_gas": {"method": "Single points in Gaussian bases in our DFT code, on PBE0-D3(BJ) structures, for the single steps that a search with the learned potential OrbMol-v2 found likeliest. Saddles have transition-state theory's rates, and bonds that break without one a ceiling, from rejoining at every collision. The rates are for 10 Pa of the vapour in 100 Pa of N2, and are forward ones alone, so less is lost where the products rejoin. Surfaces, chains and routes of several steps aren't counted, and can be far faster. Against 5 measured rates of silanes' and aluminium alkyls' eliminations at high pressure, the rates were off by a mean factor of 18.1 in ωB97M-V, 19.8 in PBE0-D3(BJ) and 86.0 in r²SCAN-D4. As free-energy barriers, in ωB97M-V, 8 differences between them of over 0.2 eV (0.68 on average) were 29% off, and 100% had the right sign. So ωB97M-V missed our pass mark (tenfold, with differences under 50% off and 85% right in sign). No transition metal's rate was checked, nor the slowing at low pressure. These rates aren't in the simulation.", "TiBr4": {"fastest_at_400_°C": "TiBr4 → TiBr3 + Br", "doubts": ["Some of these results are doubtful; see the notes after them."], "log10 of a ceiling on the calculated channels' forward rate per second at 200, 300 and 400 °C": {"ωB97M-V": [-13.8, -9.1, -5.9], "PBE0-D3(BJ)": [-16.9, -11.6, -7.9], "r²SCAN-D4": [-20.5, -14.4, -10.3], "ωB97M(2)": [-18.9, -13.2, -9.3], "CCSD(T)": [-18.2, -12.6, -8.8]}, "notes_on_the_results": {"doubts": ["ωB97M-V's energy of TiBr4 → TiBr3 + Br is 44 kJ/mol below CCSD(T)'s 334 (both electronic), so the main value is unsure."]}}, "SiH2Cl2": {"fastest_at_400_°C": "SiH2Cl2 → SiHCl + HCl", "log10 of the calculated channels' forward rate per second at 200, 300 and 400 °C": {"ωB97M-V": [-18.9, -13.3, -9.4], "PBE0-D3(BJ)": [-17.4, -12.1, -8.4], "r²SCAN-D4": [-18.2, -12.7, -8.9], "ωB97M(2)": [-19.7, -14.0, -10.0], "CCSD(T)": [-19.3, -13.6, -9.7]}}}}, "simulated_growth": {"about": "Simulated every 25 °C. Growth is the metal's atoms a nm² in the last cycle, and counts from 0.15. It's unlimited, as in chemical vapour deposition, if it's over 30 or if a dose of the precursor by itself still deposits over a quarter as much after 200 to 1,900 s of it, on the shared steps, which lack any traps or routes that this cycle's add. That deposit may then still be changing, by tenfold or more. What one reactant deposits otherwise is named at about that share, and etching is a net loss of the metal. Such rates assume an endless supply of gas. Self-limited growth needn't be saturated, since the cycle may clear the residues that stop a reactant by itself. A window is where growth is self-limited, the metal's share of the deposit is within 9 at.% of the film's, the precursor doesn't go on depositing with its residues, and no foreign solid is named. One is named only if it's favoured at the end of every dose (in unlimited growth, of the precursor's), among the elements and the incomplete set of compounds, nearly all binary, that were calculated. The face also has to hold over one atom a nm² of each of its foreign elements, even if only in whole ligands, so a solid may be favoured within a window too. Of several, the one that gains most for each of its atoms is named, though another may be more stable. All four functionals put every checked deposition from a halide, a carbonyl or RuO4 too far uphill, by about half of its enthalpy's mean size, so a lack of growth, or etching, may be false even where they agree.", "doubt": "Up to 400 °C the film is etched as TiBr3 in only some functionals (400 °C in RPBE), so that may be their error. Near or below the simulated amounts of Si*, DFT's layers rebuild the face or react, so their saturation is unsure, and a real face may go on reacting. Whether rev-vdW-DF2 has a window rests on which adsorbates are assumed to crowd each other.", "rev-vdW-DF2": {"°C": [100, 150, 200, 250, 300, 350, 400], "Ti in a cycle": [0, 0, 0, 0, 0, 0.024, 0.21], "Si in a cycle": [0, 0, 0, 0, 0, 0.047, 0.42], "Ti from the precursor alone": [0, 0, 0, 0, 0, -0.16, "etches all within reach"], "at_375_°C_where_the_cycles_give_no_growth": {"left_on_each_nm2": {"Si*": 14, "TiBr3*": 2.5, "TiBr2*": 0.21, "Br*": 0.19}, "most_limiting_step": "TiBr* → Ti* + Br*, in the dose and purge of SiH2Cl2. Its barrier on the bare face is 0.75 eV. Made ten times faster both ways, it raises the growth a few cycles later from 0.068 to 0.22, the most of 15 tried that pile up no residue. Over the last 20 of 200 more cycles the mean growth is 0.22 with that haste, and 0.068 without. It makes a bare adatom, which real growth may not need."}}, "r²SCAN+rVV10": {"outcomes": {"50 to 100 °C": "no growth of TiSi2, with solid TiCl3 favoured", "125 to 450 °C": "no growth of TiSi2", "475 to 500 °C": "etching", "525 to 650 °C": "etching; a dose converts or removes nearly all of the main solid within reach, so the amounts may depend on that assumed depth"}, "°C": [100, 150, 200, 250, 300, 350, 400], "Ti in a cycle": [0, 0, 0, 0, 0, 0, -0.013], "Si in a cycle": [0, 0, 0, 0, 0, 0, -0.025], "Ti from the precursor alone": [0, 0, 0, 0, 0, -0.1, "etches all within reach"], "still_changing_in_the_last_cycle": "100 °C", "at_400_°C_where_the_cycles_give_no_growth": {"left_on_each_nm2": {"Si*": 14, "TiBr3*": 2.6, "Br*": 0.34}}}, "optB88-vdW": {"outcomes": {"50 to 75 °C": "no growth of TiSi2, with solid TiCl3 favoured", "100 to 400 °C": "no growth of TiSi2", "425 to 475 °C": "self-limited growth", "500 to 525 °C": "self-limited growth; a dose converts or removes nearly all of the main solid within reach, so the amounts may depend on that assumed depth", "550 to 650 °C": "etching; a dose converts or removes nearly all of the main solid within reach, so the amounts may depend on that assumed depth"}, "°C": [100, 150, 200, 250, 300, 350, 400], "Ti in a cycle": [0, 0, 0, 0, 0, 0.011, 0.079], "Si in a cycle": [0, 0, 0, 0, 0, 0.022, 0.16], "Ti from the precursor alone": [0, 0, 0, 0, -0.0057, -0.23, "etches all within reach"], "at_400_°C_where_the_cycles_give_no_growth": {"left_on_each_nm2": {"Si*": 14, "TiBr3*": 2.5, "Br*": 0.45, "TiBr2*": 0.13}, "most_limiting_step": "TiBr* → Ti* + Br*, in the dose and purge of SiH2Cl2. Its barrier on the bare face is 0.74 eV. Made ten times faster both ways, it raises the growth a few cycles later from 0.079 to 0.28, the most of 16 tried that pile up no residue. Over the last 20 of 200 more cycles the mean growth is 0.28 with that haste, and 0.079 without. It makes a bare adatom, which real growth may not need."}}, "RPBE": {"outcomes": {"50 to 275 °C": "no growth of TiSi2", "400 °C": "etching", "425 to 650 °C": "etching; a dose converts or removes nearly all of the main solid within reach, so the amounts may depend on that assumed depth"}, "°C": [100, 150, 200, 250, 300, 350, 400], "Ti in a cycle": [0, 0, 0, 0, 0.16, 1.3, -0.97], "Si in a cycle": [0, 0, 0, 0, 0.31, 2.5, -1.9], "Ti from the precursor alone": [0, 0, 0, -0.015, "etches all within reach", "etches all within reach", "etches all within reach"], "at_275_°C_where_the_cycles_give_no_growth": {"left_on_each_nm2": {"Si*": 14, "TiBr3*": 1.3, "TiBr2*": 1.1, "Br*": 0.62}, "most_limiting_step": "TiBr* → Ti* + Br*, in the dose and purge of SiH2Cl2. Its barrier on the bare face is 0.76 eV. Made ten times faster both ways, it raises the growth a few cycles later from 0.017 to 0.13, the most of 14 tried that pile up no residue. Over the last 20 of 200 more cycles the mean growth is 0.13 with that haste, and 0.017 without. It makes a bare adatom, which real growth may not need."}}, "rev-vdW-DF2, if every adsorbate crowds every other": {"50 to 425 °C": "no growth of TiSi2", "450 to 525 °C": "self-limited growth", "550 °C": "etching", "575 to 650 °C": "etching; a dose converts or removes nearly all of the main solid within reach, so the amounts may depend on that assumed depth"}}, "one_simulated_cycle": {"about": "Cycle 7 of rev-vdW-DF2's simulation at 400 °C, on each nm². Only the largest amounts are given.", "doses": [{"dose": "TiBr4", "gases_given_off_less_taken_up": {"TiBr4(g)": -1.3, "TiBr3(g)": 1.1, "SiBr2(g)": 0.83}, "left_after_its_purge": {"Si*": 13, "TiBr3*": 2.6, "Br*": 0.22, "TiBr2*": 0.13}, "change_in_solids": {"TiSi(s)": 0.029, "TiSi2(s)": -0.024}}, {"dose": "SiH2Cl2", "gases_given_off_less_taken_up": {"SiH2Cl2(g)": -34, "SiCl2(g)": 32, "H2(g)": 32, "HCl(g)": 2.7, "SiBr2(g)": 0.1, "HBr(g)": 0.056}, "left_after_its_purge": {"Si*": 14, "TiBr3*": 2.4, "Br*": 0.59, "TiBr2*": 0.19}, "change_in_solids": {"TiSi2(s)": 0.24, "TiSi(s)": -0.029}}]}, "simulated_window_up_to_400_°C": {"rev-vdW-DF2": "400 °C", "r²SCAN+rVV10": "none", "optB88-vdW": "none", "RPBE": "300 to 375 °C", "agreement": "The functionals disagree on whether there is one.", "rev-vdW-DF2, if every adsorbate crowds every other": "none", "rev-vdW-DF2, if the steps whose tops weren't found have no barrier": "400 °C", "rev-vdW-DF2, if a metal atom can join or leave the film with one halogen, as at a kink": "300 to 400 °C"}}